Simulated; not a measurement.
{"material": "amorphous Ge₁₈As₉Te₇₃", "family": "infrared chalcogenide glasses", "design": {"base": "Te", "second": "Ge", "second_percent": 18, "third": "As", "third_percent": 9, "fourth": null, "fourth_percent": 0}, "nominal_atomic_percent": {"As": 9.0, "Ge": 18.0, "Te": 73.0}, "method": "One cell of this glass, which learned potentials quenched from the melt and DFT then relaxed. One cell's values scatter about the glass's. The melts were cooled under a load, which was chosen to bring six trial glasses near their measured densities. So fast a quench leaves more disorder than a real glass has, and the composition may really crystallise or unmix. VASP then calculated the cells in r²SCAN+rVV10 at one k-point, without spin. A cell counts as relaxed if no force is over 0.15 eV/Å. A learned potential proposes how the ions follow a strain or a field, and directions in which it slides are pinned. That can leave one cell's modulus a fifth too high. The moduli are Voigt's averages, an upper bound. Neighbours are counted within 0.4 Å of the sum of their covalent radii but not across four-membered rings, and their means are over the atoms. The mean bond length averages each kind of bond's median. The formation energy is from the elements' crystals and molecules, whose runs had their own cutoff and k-meshes, with no correction. The electrons' responses are plain r²SCAN's. The spectrum is of independent electrons on a finer mesh, with the empty bands raised by HSE06's shift. Tauc's line is fitted where α is 100,000 to 400,000 per cm. The index is at 1550 nm, from that spectrum alone. The index leaves out the defects' absorption, below the Tauc gap or under 0.25 eV in r²SCAN. A nearly gapless cell's index can be a fifth from the others'.", "check_against_measurements": {"summary": "Against measurements on chalcogenide films and glasses, this method's mean error, and its root-mean-square error in a change, were: density 3% low and 4% (32 cases, and 1 with no value); Young's modulus 14% low and 20% (32 cases); index 7% high and 11% (18 cases); dielectric constant κ 4% high and 24% (8 cases, and 2 with no value); Tauc gap 22% low and 29% (27 cases). Over amorphous materials of all sorts, they were 1% high and 2% for 50 bond lengths, and 1% high and 13% for 53 coordination numbers. Between like materials the Tauc gap did no better than predicting no change. There were too few cases to judge dielectric constant κ. No formation energy or thermal conductivity was compared.", "properties": {"density": {"bar": "met", "least_change_taken_as_resolved": "10%"}, "Young's modulus": {"bar": "missed, with an error in a change of 20%, against a bar of 13% and 44% for predicting no change", "least_change_taken_as_resolved": "22%"}, "refractive index": {"bar": "missed, with an error in a change of 11%, against a bar of 3.5% and 22% for predicting no change", "least_change_taken_as_resolved": "13%"}, "mean bond length": {"bar": "missed, with an error in a change of 2.7% among films, against a bar of 2% and 22% for predicting no change", "least_change_taken_as_resolved": "4%"}, "mean coordination number": {"bar": "missed, with an error in a change of 13% (15% among films), against a bar of 10% and 69% for predicting no change", "least_change_taken_as_resolved": "17%"}}, "failed": {"Tauc gap, between like materials": "an error in a change of 29%, against a bar of 9% and 24% for predicting no change"}}, "atoms_in_the_cell": {"As": 8, "Ge": 18, "Te": 71}, "density_g_per_cm3": 5.468, "youngs_modulus_gpa": 20.531, "mean_coordination": 2.557, "mean_bond_length_angstrom": 2.691, "formation_energy_ev_per_atom": 0.072, "refractive_index": 4.53, "tauc_gap_ev": 0.606, "bulk_modulus_gpa": 17.045, "shear_modulus_gpa": 7.901, "hse06_gap_between_levels_at_gamma_ev": 0.625, "failures": ["It gave no response to a field. Its Born charges missed their sum rule by over 0.1 e an atom, as a stalled run's can, and it is left out."], "structure_from_the_learned_potential": {"cubic_cell_side_angstrom": 14.792, "positions_angstrom": {"As": [[3.017, 8.452, 9.101], [11.747, 4.081, 8.801], [12.681, 11.392, 12.365], [3.401, 14.463, 13.252], [5.922, 6.55, 6.75], [4.923, 7.615, 3.347], [8.008, 4.626, 13.567], [0.386, 13.523, 2.705]], "Ge": [[7.119, 14.221, 13.243], [0.643, 1.534, 6.021], [9.795, 14.312, 1.07], [14.061, 10.414, 0.824], [6.578, 2.304, 10.95], [7.342, 12.757, 3.528], [2.671, 0.987, 9.384], [5.216, 11.092, 5.427], [5.789, 4.4, 7.941], [13.798, 14.52, 8.96], [3.812, 6.435, 1.439], [8.974, 9.561, 6.979], [5.505, 4.693, 13.944], [3.535, 7.223, 6.974], [8.986, 2.743, 6.186], [14.258, 7.837, 12.928], [10.808, 5.858, 7.292], [1.9, 11.792, 7.717]], "Te": [[2.823, 8.419, 4.786], [11.834, 2.237, 2.978], [3.266, 0.812, 6.736], [13.778, 4.004, 1.781], [7.478, 4.545, 9.908], [12.384, 6.336, 0.781], [13.374, 3.091, 12.176], [12.269, 14.71, 11.236], [5.196, 11.638, 2.71], [2.757, 13.049, 5.564], [13.933, 5.394, 4.532], [11.488, 7.846, 2.864], [9.364, 11.034, 3.253], [1.215, 6.804, 1.561], [2.774, 12.032, 14.08], [14.301, 13.901, 5.784], [12.922, 3.03, 5.704], [10.035, 13.516, 10.155], [6.142, 0.419, 9.291], [5.247, 7.403, 10.137], [1.958, 5.114, 7.017], [4.412, 3.877, 1.389], [3.476, 4.143, 9.208], [0.207, 2.149, 8.732], [1.448, 9.061, 14.75], [0.294, 9.946, 6.949], [7.669, 6.582, 2.195], [11.021, 1.589, 0.156], [1.496, 2.486, 3.549], [9.901, 2.216, 8.603], [14.611, 10.001, 11.24], [0.265, 4.778, 13.558], [5.339, 0.165, 0.225], [7.198, 9.34, 10.711], [5.434, 5.28, 4.482], [10.865, 5.133, 11.1], [6.394, 2.445, 6.254], [12.993, 7.136, 6.633], [4.615, 7.156, 13.859], [11.915, 0.18, 6.926], [1.519, 1.016, 14.59], [12.455, 7.478, 10.757], [7.622, 11.14, 8.59], [12.729, 10.593, 8.472], [14.542, 6.353, 9.148], [8.435, 8.62, 0.471], [11.933, 9.686, 14.246], [9.299, 7.54, 8.615], [1.3, 13.248, 9.788], [7.681, 0.368, 2.432], [2.684, 0.142, 2.664], [4.1, 10.757, 8.633], [5.778, 13.006, 11.362], [6.955, 13.186, 6.035], [10.585, 10.845, 10.76], [11.37, 12.976, 2.614], [8.91, 4.286, 1.181], [8.462, 1.549, 12.564], [9.558, 5.07, 5.177], [1.573, 11.28, 3.301], [8.588, 7.102, 12.955], [1.486, 6.362, 11.571], [11.051, 10.929, 6.204], [14.543, 12.955, 0.153], [0.591, 1.164, 11.939], [5.249, 10.943, 13.381], [8.858, 12.565, 14.201], [13.711, 9.7, 3.314], [9.898, 0.634, 4.824], [7.403, 9.188, 4.937], [4.401, 3.025, 12.214]]}}, "structure_relaxed_by_dft": {"cubic_cell_side_angstrom": 14.933, "positions_angstrom": {"As": [[3.005, 8.66, 9.227], [11.74, 4.119, 8.838], [12.837, 11.609, 12.483], [3.675, 14.519, 13.421], [5.928, 6.601, 6.832], [4.946, 7.594, 3.413], [8.036, 4.699, 13.572], [0.739, 13.621, 2.605]], "Ge": [[7.43, 14.459, 13.223], [0.584, 1.505, 5.924], [10.125, 14.48, 1.011], [14.278, 10.506, 0.865], [6.695, 2.401, 10.959], [7.478, 12.928, 3.633], [2.37, 0.971, 9.574], [5.473, 11.113, 5.452], [5.683, 4.491, 8.117], [13.68, 14.875, 9.163], [3.798, 6.335, 1.555], [9.04, 9.767, 7.118], [5.551, 4.592, 14.096], [3.557, 7.354, 7.128], [8.905, 2.799, 6.264], [14.327, 8.014, 13.034], [10.702, 5.957, 7.46], [1.842, 11.926, 7.517]], "Te": [[2.845, 8.45, 4.87], [12.094, 2.292, 2.76], [3.153, 0.934, 6.853], [13.953, 4.142, 1.771], [7.516, 4.667, 9.929], [12.53, 6.476, 0.812], [13.82, 3.074, 12.277], [12.031, 14.893, 11.192], [5.329, 11.881, 2.734], [2.86, 13.345, 5.484], [13.827, 5.44, 4.671], [11.687, 8.114, 2.842], [9.475, 11.158, 3.213], [1.219, 6.79, 1.693], [3.016, 12.041, 14.106], [14.48, 13.989, 5.61], [13.049, 2.965, 5.606], [9.99, 13.411, 9.889], [6.369, 0.444, 9.191], [5.148, 7.738, 10.519], [1.95, 5.261, 7.183], [4.438, 3.781, 1.425], [3.347, 4.269, 9.4], [0.053, 2.197, 8.739], [1.436, 9.012, 14.927], [0.238, 9.971, 6.956], [7.74, 6.646, 2.082], [11.369, 1.548, 14.925], [1.54, 2.45, 3.498], [10.014, 2.181, 8.57], [14.79, 10.167, 11.426], [0.518, 4.73, 13.693], [5.684, 0.202, 0.141], [6.233, 10.085, 11.58], [5.405, 5.31, 4.612], [10.974, 5.001, 11.241], [6.294, 2.417, 6.517], [12.984, 7.104, 6.816], [4.534, 6.996, 14.087], [12.201, 14.533, 7.051], [1.782, 0.956, 14.71], [12.365, 7.417, 10.874], [7.838, 11.224, 8.913], [12.866, 10.516, 8.577], [14.599, 6.425, 9.457], [8.602, 8.6, 0.341], [12.109, 9.888, 14.39], [9.222, 7.7, 8.726], [0.964, 13.367, 9.559], [8.047, 0.469, 2.616], [2.969, 0.215, 2.578], [3.998, 11.009, 8.687], [5.994, 13.481, 11.264], [7.242, 13.13, 6.183], [10.695, 10.927, 10.946], [11.522, 13.081, 2.658], [9.055, 4.431, 1.012], [8.662, 1.698, 12.537], [9.563, 5.116, 5.289], [1.813, 11.374, 3.372], [8.122, 7.229, 12.895], [1.453, 6.565, 11.727], [11.232, 10.898, 6.255], [14.865, 13.021, 0.155], [0.499, 0.756, 12.169], [5.479, 10.748, 14.233], [9.151, 12.788, 14.24], [13.949, 9.821, 3.377], [9.843, 0.731, 4.823], [7.567, 9.222, 5.012], [4.482, 2.964, 12.253]]}}, "run_times": ["melt and quench on a learned NEP in LAMMPS, and an anneal on PET-MAD-S 1.6, 6 runs (97 to 102 atoms): 706 to 1,579 s each on 4 vCPUs (AMD EPYC, Intel Xeon).", "r²SCAN+rVV10 relaxation in VASP, 6 runs (97 to 102 atoms): 1,067 to 2,836 s each on 16 vCPUs (AMD EPYC, Intel Xeon).", "r²SCAN response to a field in VASP, 3 runs (97 to 102 atoms): 2,185 to 7,547 s each on 16 vCPUs (AMD EPYC, Intel Xeon).", "r²SCAN+rVV10 elastic constants in VASP, 6 runs (97 to 102 atoms): 783 to 1,261 s each on 16 vCPUs (AMD EPYC, Intel Xeon).", "HSE06 levels in VASP, 4 runs (97 to 102 atoms): 203 to 352 s each on 16 vCPUs (AMD EPYC, Intel Xeon).", "r²SCAN optical spectrum in VASP, 4 runs (97 to 102 atoms): 565 to 799 s each on 16 vCPUs (AMD EPYC, Intel Xeon).", "r²SCAN+rVV10 force constants in VASP, 2 runs (102 atoms): 813 to 1,232 s each on 16 vCPUs (AMD EPYC).", "r²SCAN response to a field in VASP, with no result: 8,892 s on 16 vCPUs (AMD EPYC)."]}